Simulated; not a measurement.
{"formula": "CsBaPO4", "space_group": "P2_1/m", "property": "electric field gradients and quadrupole couplings", "method": {"name": "r²SCAN", "program": "dft", "known_error": "In our tests on 74 crystals, 83 quadrupole couplings of various elements lay typically 10% from the measured ones, and within 25% four times in five, though small ones can be far off."}, "notes": ["The gradients are for atoms at rest. Vzz is the tensor's principal value of largest size. A coupling is the size of eQVzz/h, for the isotope's tabulated quadrupole moment Q (Stone, IAEA, INDC(NDS)-0833, 2021). A site's number counts its element's sites in the structure's order.", "The remaining notes are on the crystal's structure and ground state.", "The gap in r²SCAN is typically 20 to 30% too narrow, by our tests."], "caution": "The crystal's structure or ground state is in some doubt; see the notes after the results.", "structure": {"cell": {"a": 6.177, "b": 5.785, "c": 8.19, "beta": 103.03}, "sites": [["Cs", "2e", 0.2271, 0.25, 0.4548], ["Ba", "2e", 0.2621, 0.25, 0.9562], ["P", "2e", 0.7168, 0.25, 0.8152], ["O", "2e", 0.8431, 0.25, 0.0029], ["O", "2e", 0.8861, 0.25, 0.7028], ["O", "4f", 0.4349, 0.5339, 0.2152]], "relaxed_in": "r²SCAN", "starting_structure": "a calculated one from the Alexandria database"}, "values": {"sites": {"Cs": {"Vzz_1e21_V_per_m2": 6.37, "asymmetry": 0.0, "isotope": "133Cs", "quadrupole_coupling_size_MHz": 0.528, "highest_NQR_line_MHz": 0.113}, "Ba": {"Vzz_1e21_V_per_m2": -4.76, "asymmetry": 0.19, "isotope": "137Ba", "quadrupole_coupling_size_MHz": 27.1, "highest_NQR_line_MHz": 13.6}, "P": {"Vzz_1e21_V_per_m2": -0.89, "asymmetry": 0.75}, "O1": {"Vzz_1e21_V_per_m2": 7.34, "asymmetry": 0.11, "Vzz_axis": "towards a neighbouring P", "isotope": "17O", "quadrupole_coupling_size_MHz": 4.54, "highest_NQR_line_MHz": 1.36}, "O2": {"Vzz_1e21_V_per_m2": 7.61, "asymmetry": 0.0, "Vzz_axis": "towards a neighbouring P", "isotope": "17O", "quadrupole_coupling_size_MHz": 4.71, "highest_NQR_line_MHz": 1.41}, "O3": {"Vzz_1e21_V_per_m2": 7.26, "asymmetry": 0.05, "Vzz_axis": "towards a neighbouring P", "isotope": "17O", "quadrupole_coupling_size_MHz": 4.49, "highest_NQR_line_MHz": 1.35}}}, "ground_state": {"method": "r²SCAN", "program": "dft", "energy_above_hull_meV_per_atom": 27, "magnetic_order": "none"}, "notes_on_the_results": {"notes": ["By Löwdin's projections, O1's p orbital along the axis of Vzz holds 1.57 electrons, and the two across it 1.75 each on average; O2's p orbital along the axis of Vzz holds 1.56 electrons, and the two across it 1.75 each on average; O3's p orbital along the axis of Vzz holds 1.56 electrons, and the two across it 1.74 each on average. These counts move charge from anions to cations, so they compare only between sites with like neighbours, and to about 0.03 electron. In our tests an imbalance of under 0.2 electron followed the gradient poorly.", "The remaining notes are on the crystal's structure and ground state.", "The crystal lies 27 meV per atom above another structure of this formula, one built by analogy with a form of KBaPO₄, in space group Pnma."]}, "run_times": {"this_property": ["r²SCAN single point with electric field gradients (14 atoms, 150 k-points): 7 s on 16 vCPUs (AMD EPYC).", "r²SCAN single point (14 atoms, 150 k-points): 13 s on 16 vCPUs (Intel Xeon).", "Together these used 5.3 vCPU-minutes."]}}